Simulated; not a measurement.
{"formula": "KOH", "space_group": "P2_1/c", "property": "effective masses", "method": {"name": "r²SCAN without spin–orbit coupling or phonons, as the bare bands' conductivity masses, averaged over each edge's carriers at 300 K", "program": "The DFT code and BoltzTraP2 26.3.1", "known_error": "In our tests against HSE06 with spin–orbit coupling, r²SCAN's mean masses were 8% off for the electrons of 12 semiconductors and 13% off for the holes of nine, which were mostly too light."}, "notes": ["A carrier's mass is the harmonic mean over directions.", "The distance to the next band is the least at one k-point, among the states within 0.1 eV of the edge.", "Values are capped at 50 mₑ. A heavier mass is only rough, and the interpolation's noise can make it far too light.", "Coordinates of k are in the reciprocal axes of the conventional cell.", "The remaining notes are on the crystal's structure and ground state.", "The gap in r²SCAN is typically 20 to 30% too narrow, by our tests."], "structure": {"cell": {"a": 5.607, "b": 3.966, "c": 7.843, "beta": 110.81}, "sites": [["K", "4e", 0.2202, 0.2486, 0.4307], ["O", "4e", 0.2889, 0.7309, 0.1992], ["H", "4e", 0.4319, 0.6128, 0.733]], "relaxed_in": "r²SCAN", "starting_structure": "a measured one, of the deuterated compound, from the Crystallography Open Database"}, "values": {"electron_mass_mₑ": 0.47, "electron_masses_by_direction_mₑ": {"normal to the bc plane": 0.47, "along c": 0.47, "along b": 0.47}, "electron_density_of_states_mass_mₑ": 0.46, "effective_density_of_conduction_states_at_300_K_per_cm3": 7.9e+18, "conduction_bottom_at": "Γ", "distance_to_the_next_conduction_band_eV": 1.98, "hole_mass_mₑ": 2.8, "hole_masses_by_direction_mₑ": {"along c": 1.4, "along b": 2.7, "normal to the bc plane": "over 50"}, "hole_density_of_states_mass_mₑ": 4.9, "effective_density_of_valence_states_at_300_K_per_cm3": 2.7e+20, "valence_top_at": "zone-boundary point k = (0.5, 0, 0)", "distance_to_the_next_valence_band_eV": 0.18}, "ground_state": {"method": "r²SCAN", "program": "dft", "energy_above_hull_meV_per_atom": 0, "magnetic_order": "none"}, "notes_on_the_results": {"notes": ["Holes, whose edge lies at the zone-boundary point k = (0.5, 0, 0): 1.42 mₑ along c, 2.73 along b and 170 normal to the bc plane, with a harmonic mean of 2.78. Their density-of-states mass, with all bands and valleys, is 4.93 mₑ. At the edge's own wavevector, the next band lies 0.27 eV lower. Among the states within 0.1 eV of the edge, that vertical distance falls to about 0.18 eV."]}, "run_times": {"this_property": ["r²SCAN single point with band energies (12 atoms, 60 k-points, bands at 98 k-points): 14 s on 4 vCPUs (AMD EPYC).", "r²SCAN single point with band energies, 4 runs (12 atoms, 60 k-points): from 5 s (bands at 292 k-points) to 8 s (bands at 320 k-points) on 16 vCPUs, summing to 25 s.", "BoltzTraP2, band interpolation and Boltzmann transport (12 atoms, 7 bands, 609 irreducible k-points): 9 s on 4 vCPUs (Intel Xeon).", "Together these used 8.2 vCPU-minutes."]}}